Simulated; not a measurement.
{"formula": "EuSi2", "space_group": "I4_1/amd", "property": "magnetic ground state among collinear orders", "method": {"name": "r²SCAN", "program": "dft", "known_error": "On compounds whose moments are Eu's in our tests, it told rightly whether a magnet has a net moment or is an antiferromagnet in 40 of 65, gave a net moment to 25 of the 51 antiferromagnets, and gave moments to all 6 that have no magnetic order. Its competing phases and elements may have used one too. Put on one zero, their energies agreed within 0.13 meV per atom in nine of ten, but about one magnetic run in fifty ended in another state."}, "notes": ["The moments are spins alone, and a site's is that within a sphere whose radius is about 0.4 of its atom's shortest bond.", "r²SCAN puts Eu's filled 4f levels too high, which narrows the gap of a compound of divalent Eu or closes it, and its volume can be 5% too small. It also binds trivalent Eu too weakly, by about 0.6 eV for each Eu atom beyond its usual error, in our test against measurement.", "r²SCAN can choose the wrong magnetic order in a metal."], "caution": "Some of these results are doubtful; see the notes after them.", "values": {"magnetic_order": "antiferromagnetic", "kind_of_order_is_decided_in_this_method": true, "net_moment_μB_per_formula_unit": 0.0, "site_moments_μB": {"Eu": [6.73, -6.73]}, "list_of_orders": [{"order": "the ground state's order (spins opposed in 1/4 of the Eu–Eu pairs at 4.03 Å and half at 4.27 Å)", "energy_meV_per_magnetic_atom": -11.2}, {"order": "spins opposed in all of the Eu–Eu pairs at 4.03 Å and none at 4.27 Å", "energy_meV_per_magnetic_atom": -8.3}, {"order": "spins opposed in half of the Eu–Eu pairs at 4.03 Å and all at 4.27 Å", "energy_meV_per_magnetic_atom": -5.1}, {"order": "spins opposed in 3/4 of the Eu–Eu pairs at 4.03 Å and half at 4.27 Å", "energy_meV_per_magnetic_atom": -4.7}, {"order": "parallel spins", "energy_meV_per_magnetic_atom": 0}]}, "structure": {"origin_choice": 2, "cell": {"a": 4.274, "c": 13.635}, "sites": [["Eu", "4a", 0, 0.75, 0.125], ["Si", "8e", 0, 0.25, 0.2906]], "relaxed_in": "r²SCAN", "starting_structure": "a measured one from the Crystallography Open Database"}, "measured": ["The measured magnetic order is antiferromagnetic, by magnetic susceptibility, on an epitaxial film, at low temperature (Averyanov et al., Scientific Reports, 2016).", "A real order can be non-collinear, or repeat over a longer distance than any of the few arrangements that are calculated."], "ground_state": {"method": "r²SCAN", "program": "dft", "energy_above_hull_meV_per_atom": 0}, "notes_on_the_results": {"notes": ["By their coarse meshes of k-points, the list's energies can be several meV off.", "Learned potentials relaxed some other structures of this formula and put them higher, and DFT didn't calculate them, so one may still be lower.", "Spins are opposed in 1/4 of the Eu–Eu pairs at 4.02 Å and in half at 4.27 Å. The spins form (101) layers 1.0 to 3.1 Å apart, two up and two down.", "This is the lowest state found from six collinear starts. The list's distances and energies, per Eu, are from rougher runs with fewer k-points, on the structure relaxed from parallel spins. With the two compared states relaxed and with the full k-points, this state lies 12.1 meV per Eu below parallel spins. The list leaves out further states, from −1.3 up."]}}